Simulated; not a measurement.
{"formula": "K2Cd(CO3)2", "space_group": "R-3m", "property": "effective masses", "method": {"name": "r²SCAN without spin–orbit coupling or phonons, as the bare bands' conductivity masses, averaged over each edge's carriers at 300 K", "program": "The DFT code and BoltzTraP2 26.3.1", "known_error": "In our tests against HSE06 with spin–orbit coupling, r²SCAN's mean masses were 8% off for the electrons of 12 semiconductors and 13% off for the holes of nine, which were mostly too light."}, "notes": ["A carrier's mass is the harmonic mean over directions.", "The distance to the next band is the least at one k-point, among the states within 0.1 eV of the edge.", "The remaining notes are on the crystal's structure and ground state.", "The gap in r²SCAN is typically 20 to 30% too narrow, by our tests."], "structure": {"cell": {"a": 5.312, "c": 17.951}, "sites": [["K", "6c", 0, 0, 0.2083], ["Cd", "3a", 0, 0, 0], ["C", "6c", 0, 0, 0.4114], ["O", "18h", 0.1401, 0.8599, 0.587]], "relaxed_in": "r²SCAN", "starting_structure": "a calculated one, made by putting other elements into a structure from the Materials Project or the Crystallography Open Database and relaxing it with the learned potential PET-OMat"}, "values": {"electron_mass_mₑ": 0.6, "electron_masses_by_direction_mₑ": {"in the ab plane": 0.49, "along c": 1.1}, "electron_density_of_states_mass_mₑ": 0.63, "effective_density_of_conduction_states_at_300_K_per_cm3": 1.3e+19, "conduction_bottom_at": "Γ", "distance_to_the_next_conduction_band_eV": 1.96, "hole_mass_mₑ": 2.3, "hole_masses_by_direction_mₑ": {"in the ab plane": 1.6, "along c": 16}, "hole_density_of_states_mass_mₑ": 3.0, "effective_density_of_valence_states_at_300_K_per_cm3": 1.3e+20, "valence_top_at": "Γ", "distance_to_the_next_valence_band_eV": 0.04}, "ground_state": {"method": "r²SCAN", "program": "dft", "energy_above_hull_meV_per_atom": 0, "magnetic_order": "none"}, "run_times": {"this_property": ["r²SCAN single point with band energies, 3 runs (11 atoms, 108 k-points): from 7 s (bands at 49 k-points) to 13 s (bands at 88 k-points) on 4 vCPUs, summing to 29 s.", "r²SCAN single point with band energies, 2 runs (11 atoms, 108 k-points, bands at 320 k-points): 7 to 11 s each on 16 vCPUs (Intel Xeon).", "BoltzTraP2, band interpolation and Boltzmann transport (11 atoms, 3 bands, 195 irreducible k-points): 6 s on 4 vCPUs (AMD EPYC).", "Together these used 7.1 vCPU-minutes."]}}